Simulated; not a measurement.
{"property": "binding energies and charge levels of a defect pair", "host": "silicon", "formula": "Si", "space_group": "Fd-3m", "defect": "Ga on a site of Si next to a vacancy of Si", "symbol": "Ga_Si–v_Si", "method": "The defects' values and the gaps are calculated by DFT, and not measured. The main ones are the hybrid HSE06's, with r²SCAN's beside them where those were obtained. The program is the DFT code (and for some runs version 0.2.0), a plane-wave PAW code, at 420 eV, with one mean-value k-point in each supercell. In every functional the cell is held at r²SCAN's lattice, and the host's sites and the distances between them are r²SCAN's. At each charge r²SCAN relaxed many starts in the small cell (sites, bonds made or broken, spins and random moves), and the best of those in the main cell. HSE06 then relaxed the best few at the charges that might be stable, with further starts where a carrier might settle on one atom. In the main cell the lowest states' energies add r²SCAN's change from that k-point to a 2×2×2 mesh. Charged cells have Kumagai and Oba's correction (Phys. Rev. B 89, 195205), by our own code, with the static permittivity. Band edges are the perfect crystal's in the same functional, a hybrid's from a coarse mesh plus r²SCAN's change to a fine one, and they aren't shifted to the measured gap. As a check of the size, r²SCAN's lowest structures were relaxed again in the large cell. There is no spin–orbit coupling, dispersion term or vibrational energy. Each run's spin is collinear and fixed. Open shells with no net spin were tried only on dangling bonds in a covalent crystal, or where some moments had turned over by themselves. Holes on separate anions were mostly tried only with parallel spins, so their net spin is undecided.", "known_error": "Against 60 measured levels of pairs, most of them in Si and none a deep one in an oxide, this method's HSE06 missed by 0.09 eV on average and by at most 0.42, so close levels or spins may be in the wrong order, and 14 of the 60 came out metastable or at or beyond a band's edge. Against 18 measured binding energies HSE06 missed by 0.21 eV on average and by at most 0.74, nearly always binding too strongly. Other functionals' values weren't checked against measurements. Levels in wide-gap oxides and nitrides are probably less sure, since they move with the share of exact exchange. The large cell moved about 95% of r²SCAN's levels and bindings by 0.09 eV or less, though it tends to move a layered host's further. Searching 61 defects again, with three times the random moves, found a lower state in HSE06 for 5 of them, by 0.2 to 0.5 eV, and at 7 of 183 stable charges.", "definitions": "The two parts are nearest neighbours of their kinds of site, and an interstitial lies beside its partner or on an atom beside it. A binding energy is the separate parts' energy less the pair's, so it's positive where they attract. At a fixed charge the parts share it in the cheapest way that their counted states allow, which may leave a hole (h⁺) or an electron (e⁻) to the crystal. At a given Fermi level each has its own stable charge, and electrons come and go at that level. A neutral defect is the lowest of its neutral state and its charged ones with their carriers given to the crystal, at the band's edge or self-trapped. Each charge has the lowest sites, shape and spin that were found for it, so a level may join states on unlike sites. Levels are thermodynamic. Stable charges, structures and unlabelled values are HSE06's. A level at or just beyond an edge is of a localised state, and may lie inside the real gap, above all where HSE06's is too narrow. Another functional's values are for the same charges, from its own valence band, and may lie outside its own gap. They're left out where no such state was obtained in it, or its lowest isn't counted. A state isn't counted if a carrier has over 30% of its weight spread on the far half of the atoms, so shallow, hydrogen-like levels are missing, and such a donor or acceptor shows as charged across the gap. Nor is one in which the host breaks down at an extreme charge, by joining its anions with more holes than the parts bring or by further atoms leaving their sites, though most that have a milder charge's shape do count, as do most pairs with v_O at +2. Such states weren't searched in full. A state's energy is its cell's less the perfect cell's, with its electrons exchanged at the valence band's top and no reservoir for its atoms. Its nearest atoms are in Å from its middle. An atom's moment is the spin in its share of the cell, which can be a neighbour's dangling bond's. A small v is a vacancy.", "notes_with_values_in_HSE06_unless_they_name_another_method": ["Some of these results are doubtful; see the notes after them."], "band_gap_eV": {"HSE06": 1.14, "r2SCAN": 0.77}, "binding_energies": {"at_fixed_charge": [{"reaction": "Ga_Si(-1) + v_Si(+2) → Ga_Si–v_Si(+1)", "binding_eV": {"HSE06": 1.61, "r2SCAN": 1.48, "r2SCAN_in_the_large_cell": 1.48}}, {"reaction": "Ga_Si(-1) + v_Si(+1) → Ga_Si–v_Si(0)", "binding_eV": {"HSE06": 1.45, "r2SCAN": 1.25, "r2SCAN_in_the_large_cell": 1.23}}, {"reaction": "Ga_Si(-1) + v_Si(0) → Ga_Si–v_Si(-1)", "binding_eV": {"HSE06": 0.96, "r2SCAN": 0.87, "r2SCAN_in_the_large_cell": 0.85}}], "by_fermi_level_in_HSE06": [{"fermi_level": "the valence band's top", "reaction": "Ga_Si(-1) + v_Si(+2) → Ga_Si–v_Si(+1)", "binding_eV": {"HSE06": 1.61}}, {"fermi_level": "mid-gap", "reaction": "Ga_Si(-1) + v_Si(0) → Ga_Si–v_Si(0) + e⁻", "binding_eV": {"HSE06": 1.03}}, {"fermi_level": "the conduction band's bottom", "reaction": "Ga_Si(-1) + v_Si(-2) → Ga_Si–v_Si(-1) + 2 e⁻", "binding_eV": {"HSE06": 0.37}}], "between_neutral_defects_in_HSE06": {"binding_eV": {"HSE06": 1.6}, "with_their_carriers_in_the_crystal": ["Ga_Si(-1)"]}, "further_apart_in_r2SCAN": {"charge": -1, "about": "Some pairings beyond nearest neighbours, on the nearest pair's kinds of site, each relaxed once at its spin, with no search. A negative energy means that it's bound more strongly.", "pairings": [{"sites_apart_Å": 3.85, "energy_above_the_nearest_pair_eV": {"r2SCAN": 0.58}}, {"sites_apart_Å": 4.52, "energy_above_the_nearest_pair_eV": {"r2SCAN": 0.9}}, {"sites_apart_Å": 5.45, "energy_above_the_nearest_pair_eV": {"r2SCAN": 0.9}}]}}, "stable_charges_in_HSE06": [1, 0, -1], "charge_transition_levels": [{"transition": "(+1/0)", "above_valence_band_eV": {"HSE06": 0.25, "r2SCAN": 0.11, "r2SCAN_in_the_large_cell": 0.13}, "below_conduction_band_in_HSE06_eV": 0.89}, {"transition": "(0/-1)", "above_valence_band_eV": {"HSE06": 0.64, "r2SCAN": 0.44, "r2SCAN_in_the_large_cell": 0.46}, "below_conduction_band_in_HSE06_eV": 0.5}], "levels_at_or_just_beyond_an_edge_in_HSE06": [{"transition": "(-1/-2)", "above_valence_band_eV": {"HSE06": 1.22, "r2SCAN": 1.0, "r2SCAN_in_the_large_cell": 0.97}, "below_conduction_band_in_HSE06_eV": -0.07}], "parts_alone": {"Ga_Si": {"stable_charges_in_HSE06": [-1], "charge_transition_levels": []}, "v_Si": {"stable_charges_in_HSE06": [2, 1, 0, -1, -2], "charge_transition_levels": [{"transition": "(+2/+1)", "above_valence_band_eV": {"HSE06": 0.09, "r2SCAN": -0.12, "r2SCAN_in_the_large_cell": -0.12}, "below_conduction_band_in_HSE06_eV": 1.05}, {"transition": "(+1/0)", "above_valence_band_eV": {"HSE06": 0.15, "r2SCAN": 0.06, "r2SCAN_in_the_large_cell": 0.08}, "below_conduction_band_in_HSE06_eV": 1.0}, {"transition": "(0/-1)", "above_valence_band_eV": {"HSE06": 0.71, "r2SCAN": 0.46, "r2SCAN_in_the_large_cell": 0.48}, "below_conduction_band_in_HSE06_eV": 0.43}, {"transition": "(-1/-2)", "above_valence_band_eV": {"HSE06": 0.99, "r2SCAN": 0.79, "r2SCAN_in_the_large_cell": 0.75}, "below_conduction_band_in_HSE06_eV": 0.16}]}}, "states": [{"method": "HSE06, with r²SCAN's change to the finer mesh in its energy", "charge": 1, "stable_for_fermi_levels_eV": [0.0, 0.25], "net_spin_μB": 0, "structure": "One Ga lies on a 4-fold site of Si, with 3 Si at 2.38 Å. A 4-fold site of Si is empty, 2.58 Å from the Ga.", "energy_eV": {"HSE06": -2507.301}, "of_which_Kumagai_Oba_correction_eV": 0.04, "nearest_atoms": ["Ga -0.74 -0.74 0.74", "Si 2.08 2.08 0.56", "Si -0.57 2.09 -2.08", "Si 2.09 -0.57 -2.09", "Si -2.01 -2.00 -0.83", "Si 0.83 -2.01 2.01", "Si -2.01 0.83 2.01"]}, {"method": "HSE06, with r²SCAN's change to the finer mesh in its energy", "charge": 0, "stable_for_fermi_levels_eV": [0.25, 0.64], "net_spin_μB": 1, "structure": "One Ga lies on a 4-fold site of Si, with 3 Si at 2.37 to 2.38 Å. A 4-fold site of Si is empty, 2.58 Å from the Ga. Its largest moments, in μB, are 0.54 on Si.", "energy_eV": {"HSE06": -2507.046}, "of_which_Kumagai_Oba_correction_eV": 0, "nearest_atoms": ["Ga 0.74 -0.75 0.75", "Si -2.07 -0.41 -1.86", "Si -2.07 1.86 0.41", "Si -0.83 -2.01 2.01", "Si 2.01 0.83 1.99", "Si 2.01 -1.99 -0.83", "Si 0.66 2.12 -2.12"], "next_state_found": {"method": "HSE06, with r²SCAN's change to the finer mesh in its energy", "higher_by_eV": {"HSE06": 0.03}, "net_spin_μB": 1, "structure": "One Ga lies on a 4-fold site of Si, with 3 Si at 2.37 to 2.38 Å. A 4-fold site of Si is empty, 2.61 Å from the Ga. Its largest moments, in μB, are 0.37 on Si, 0.37 on Si and -0.13 on Si."}}, {"method": "HSE06, with r²SCAN's change to the finer mesh in its energy", "charge": -1, "stable_for_fermi_levels_eV": [0.64, 1.14], "net_spin_μB": 2, "structure": "One Ga lies on a 4-fold site of Si, with 3 Si at 2.39 Å. A 4-fold site of Si is empty, 2.41 Å from the Ga. Its largest moments, in μB, are 0.40 on Si, 0.38 on Si and 0.38 on Si.", "energy_eV": {"HSE06": -2506.403}, "of_which_Kumagai_Oba_correction_eV": 0.143, "nearest_atoms": ["Ga -0.70 0.69 0.70", "Si -0.58 -1.93 -1.94", "Si 1.94 -1.93 0.58", "Si 1.95 0.58 -1.95", "Si -2.03 -0.78 2.03", "Si 0.79 2.02 2.02", "Si -2.02 2.02 -0.79"], "next_state_found": {"method": "HSE06, with r²SCAN's change to the finer mesh in its energy", "higher_by_eV": {"HSE06": 0.13}, "net_spin_μB": 0, "structure": "One Ga lies on a 4-fold site of Si, with 3 Si at 2.37 to 2.40 Å. A 4-fold site of Si is empty, 2.53 Å from the Ga."}}, {"method": "HSE06, with r²SCAN's change to the finer mesh in its energy", "charge": -2, "stable_for_fermi_levels_eV": null, "net_spin_μB": 1, "structure": "One Ga lies 0.59 Å from a 4-fold site of Si, with 4 Si at 2.48 to 2.94 Å. A 4-fold site of Si is empty, 1.79 Å from the Ga. Its largest moments, in μB, are 0.27 on Si and 0.27 on Si.", "energy_eV": {"HSE06": -2505.185}, "of_which_Kumagai_Oba_correction_eV": 0.485}, {"method": "HSE06, with r²SCAN's change to the finer mesh in its energy", "charge": -3, "stable_for_fermi_levels_eV": null, "net_spin_μB": 0, "structure": "One Ga lies between the sites, with 6 Si at 2.70 to 2.71 Å. A 4-fold site of Si is empty, 1.18 Å from the Ga. A 4-fold site of Si is empty, 1.18 Å from the Ga. The two empty sites are 2.36 Å apart.", "energy_eV": {"HSE06": -2503.849}, "of_which_Kumagai_Oba_correction_eV": 1.017}], "search": {"charges_tried": [-5, -4, -3, -2, -1, 0, 1, 2, 3], "r2SCAN_relaxations_in_the_small_cell": 417, "r2SCAN_relaxations_in_the_main_cell": 72, "HSE06_relaxations": 13}, "host_crystal": {"lattice": "relaxed in r²SCAN", "primitive_cell_Å": ["0.0000 2.7221 -2.7221", "-2.7221 -2.7221 0.0000", "0.0000 2.7221 2.7221"], "atoms_Å": ["Si -2.0415 0.6805 -2.0416", "Si -0.6805 2.0416 2.0416"], "static_permittivity_in_r2SCAN_xx_yy_zz": [11.7, 11.7, 11.7], "supercells": {"small": {"atoms": 64, "nearest_image_Å": 10.9}, "main": {"atoms": 216, "nearest_image_Å": 16.3, "matrix": [[-3, -6, -3], [-3, 0, 3], [-3, 0, -3]], "k_point": [0.23, -0.23, -0.25]}, "large": {"atoms": 512, "nearest_image_Å": 21.8}}}, "notes_on_the_results": {"notes_with_values_in_HSE06_unless_they_name_another_method": ["v_Si(0) has another spin within 0.1 eV, so its spin is undecided.", "v_Si(-1) has another spin within 0.1 eV, so its spin is undecided.", "v_Si(-2) has more of the host's atoms off their sites than at 0, so its further carriers may be held by the rearranged host as much as by the defect."]}, "run_times": ["search of many r²SCAN relaxations, four at a time, in the small cell, 14 runs (63 to 64 atoms): 311 to 915 s each on 16 vCPUs (AMD EPYC).", "r²SCAN relaxation, in the main cell, 76 runs: 70 to 691 s each on 8 vCPUs (AMD EPYC).", "HSE06 band edges, in the primitive cell (2 atoms): 7 s on 32 vCPUs (AMD EPYC).", "r²SCAN band edges, in the primitive cell, 2 runs (2 atoms): 6 to 14 s each on 32 vCPUs (AMD EPYC).", "HSE06 relaxation, in the main cell, 14 runs: 7 to 25 s each on one H100.", "r²SCAN single point, in the main cell on 2×2×2 k-points, 23 runs: 87 to 303 s each on 16 vCPUs (AMD EPYC).", "r²SCAN single point, in the main cell, 9 runs: 52 to 188 s each on 8 vCPUs (AMD EPYC).", "r²SCAN relaxation, in the large cell: 113 s on 32 vCPUs (AMD EPYC).", "r²SCAN relaxation, in the large cell, 4 runs: 9 to 22 s each on one H100."]}